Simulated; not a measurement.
{"property": "migration barrier, by several methods", "host": "ZrO2", "host_structure": "monoclinic", "defect": "interstitial Ag", "charge": 2, "unpaired_electrons": 1, "definition": "The highest point of the lowest path that was found on which the guest can travel without end in at least one direction, counted from the defect's lowest form (a form is a relaxed local minimum), at a fixed charge and spin. As for diffusion in equilibrium, the path needn't pass through that form, though a guest that starts there has to get out of it first. The guest may take a host atom's site while that atom stays beside it (within 3.3 Å for the lowest form, unless the path has a lower one, and about 4.7 Å on the way, or 0.3 Å more in the larger cell). It leaves out the energy to form the defect, and any trapping at others. That path is r²SCAN's, for travel in all three dimensions, to within about 0.05 eV. A rough first look in r²SCAN tried the charges +2, +1 and 0. This one was taken as the lowest of those over part of the gap. It needn't be the stable one at a given Fermi level.", "in_every_method": "The structures are r²SCAN's, in fixed supercells on the host's r²SCAN lattice, and the other methods' values are at those. A method shares the doubts of those that it builds on. There is no zero-point, thermal or spin–orbit term, and the two functionals have no added dispersion term. The number of unpaired electrons is held. A charged cell has a uniform background, and no correction, which would nearly cancel in a barrier.", "check_against_measurements": "The only measured barriers of interstitials in oxides were of H, Li and He in TiO₂, SnO₂ and In₂O₃. The methods agreed far better with each other than with those. The search can miss a lower form or path, which no later method would mend, and a measured barrier can include trapping or be along a harder direction.", "methods": [{"method": "r²SCAN", "program": "dft", "how": "Plane-wave PAW DFT, on the host's r²SCAN lattice, with the supercell fixed and all atoms free. Forms were relaxed from many starts and joined by climbing-image elastic bands, in r²SCAN at 420 eV, in 96 sites with one mean-value k-point. The search then went on from its low forms and hops in 240 sites with the Γ point. In all it took 131 relaxations and 80 bands in r²SCAN. r²SCAN's barrier is from single points on the deciding structures, at 520 eV with one mean-value k-point. Those runs were made earlier, and aren't among the times below.", "known_error": "It missed 5 measured barriers in oxides by 0.42 eV on average (at worst 1.16 too low).", "barrier_eV": 2.67}, {"method": "HSE06", "program": "dft", "how": "r²SCAN's value, plus the change from r²SCAN to HSE06 in self-consistent single points, in 96 sites at 520 eV with one mean-value k-point.", "known_error": "It missed 5 measured barriers in oxides by 0.44 eV on average (at worst 1.17 too low).", "barrier_eV": 2.56}, {"method": "RPA+ on r²SCAN's orbitals", "program": "dft", "how": "r²SCAN's value, plus the change from r²SCAN to exact exchange with random-phase correlation and a local short-range correction, evaluated once on r²SCAN's orbitals. That is for the whole cell of 96 sites at 500 eV, without the cores' correlation, at the one k-point (½, ½, 0).", "known_error": "It missed 5 measured barriers in oxides by 0.47 eV on average (at worst 1.16 too low). Another k-point moved its change by up to 0.24 eV in a test with a small gap, and by 0.03 or less in four others.", "doubts": ["Some of these results are doubtful; see the notes after them."], "barrier_eV": 2.77, "each_run_with_its_scf": ["47.4 minutes on 32 vCPUs, with 35 GiB", "42.2 minutes on 32 vCPUs, with 35 GiB"], "notes_on_the_results": {"doubts": ["The program warned of lost_moment, as given below."]}}, {"method": "RPA+ on HSE06's orbitals", "program": "dft", "how": "HSE06's value, plus the change from HSE06 to exact exchange with random-phase correlation and a local short-range correction, evaluated once on HSE06's orbitals. That is for the whole cell of 96 sites at 500 eV, without the cores' correlation, at the one k-point (½, ½, 0).", "known_error": "It missed 5 measured barriers in oxides by 0.47 eV on average (at worst 1.16 too low). Other k-points moved its change by up to 0.05 eV in five hops in Si and Ge.", "barrier_eV": 2.8, "each_run_with_its_scf": ["66.1 minutes on 60 vCPUs, with 50 GiB", "70.8 minutes on 60 vCPUs, with 50 GiB"]}, {"method": "CCSD(T) embedded in RPA+", "program": "dft", "how": "The value in RPA+ on HSE06's orbitals, plus the change when coupled cluster with singles, doubles and perturbative triples replaces it for a region around the defect, in the same cell and at the same k-point. It keeps about 8 to 11 virtual natural orbitals for each occupied one, with an MP2 correction for more. The rest of the crystal stays in RPA+.", "known_error": "It missed 5 measured barriers in oxides by 0.46 eV on average (at worst 1.13 too low). A larger region or more virtual orbitals moved it by up to 0.03 eV in five simple closed-shell hops.", "why_null": "It wasn't run, since a region of whole shells, with all the nearest neighbours of the atoms that change, would have over about 33 occupied orbitals, the limit that was set for these machines' memory.", "barrier_eV": null}], "warnings_in_those_runs": {"lost_moment": "An atom or the cell lost its initial magnetic moment."}, "structures": {"about": "r²SCAN's places in the smaller cell, in Å, of the atoms near the change, at the minimum and then at the saddle, where like atoms are paired by nearness. The saddle needn't lie beside the minimum, so the arrows needn't show a single hop, and an atom's periodic image may be nearer to the guest than the place that is shown.", "unit_cell_ang": [[5.154, 0.0, 0.0], [0.0, 5.226, 0.0], [-0.872, 0.0, 5.259]], "supercell_ang": [[-1.744, 0.0, 10.518], [9.436, 0.0, 5.259], [-0.872, 10.451, 5.259]], "atoms": ["Ag 0.00 0.00 0.00 → -0.90 0.35 -0.56", "Zr -1.30 2.48 -1.10 → -0.43 2.80 -2.31", "O 0.47 3.48 -0.80 → 0.53 3.52 -0.76", "O 0.06 0.95 -1.85 → 0.34 0.96 -2.00", "O -1.90 3.90 -2.51 → -1.96 4.05 -2.60", "O -0.06 -0.94 1.85 → -0.01 -0.93 1.91", "O 0.93 4.36 -3.45 → 0.76 4.19 -3.30", "O 0.57 -1.79 -0.91 → 0.51 -1.67 -0.81", "O -0.57 1.79 0.91 → -0.51 1.64 1.06", "O -2.33 3.96 0.11 → -2.43 4.04 0.16", "O -2.35 1.36 -2.68 → -2.15 1.44 -2.76", "O -2.85 1.27 -0.05 → -3.00 1.09 0.12", "O 0.38 1.75 -4.42 → 0.28 1.89 -4.24", "O -2.36 -1.26 0.17 → -2.29 -1.34 0.22", "Zr -1.95 0.22 1.73 → -1.84 0.17 1.84", "O -1.88 -1.32 -2.46 → -1.83 -1.24 -2.42", "Zr 1.96 -0.21 -1.73 → 1.91 -0.30 -1.56", "O 2.37 1.27 -0.17 → 2.35 1.24 -0.12", "Zr -3.49 -0.21 -1.50 → -3.53 -0.18 -1.48", "Zr 1.30 -2.48 1.10 → 1.25 -2.37 1.11", "Zr -0.80 0.21 -3.73 → -0.79 0.10 -3.81", "O 2.85 -1.27 0.05 → 2.87 -1.30 0.11", "Zr -0.79 5.46 -3.72 → -0.87 5.58 -3.78", "O -1.46 3.96 -5.12 → -1.50 3.98 -5.13", "Zr 1.67 4.99 -1.53 → 1.73 5.09 -1.50", "Zr -3.04 2.83 -4.13 → -3.12 2.84 -4.17", "Zr -1.26 -2.86 -1.11 → -1.22 -2.85 -1.10", "Zr 2.12 2.85 -4.18 → 2.23 2.82 -4.22"]}, "run_times": ["r²SCAN single point, in the DFT code, 2 runs (97 atoms): 18 to 20 s each on 16 vCPUs (AMD EPYC).", "HSE06 single point, in the DFT code, 2 runs (97 atoms): 125 to 174 s each on 16 vCPUs (AMD EPYC).", "RPA+ single point on r²SCAN's orbitals, in the DFT code, 2 runs (97 atoms): 2,537 to 2,846 s each on 32 vCPUs (AMD EPYC).", "RPA+ single point on HSE06's orbitals, in the DFT code, 2 runs (97 atoms): 3,970 to 4,248 s each on 60 vCPUs (Intel Xeon)."]}